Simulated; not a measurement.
{"formula": "EuAsO2Cl", "space_group": "P2_1/m", "property": "band gap", "method": {"name": "HSE06, without phonons or spin–orbit coupling", "program": "our DFT code", "known_error": "In our tests on three rock-salt chalcogenides of divalent europium, HSE06's gap was 1 to 1.5 eV narrower than the measured one, and we have no test on its other compounds."}, "notes": ["The least direct gap is taken within one spin.", "With divalent europium this gap depends on the code: VASP's is usually about 0.3 eV narrower than our DFT code's.", "HSE06's band edges were sought on its k-mesh, at points where the ground state's bands lie at or near their edges, and where its own levels pointed to a narrower gap. So a place that symmetry doesn't fix is usually taken from those bands, and is only rough.", "HSE06 with spin–orbit coupling isn't set up here for magnets.", "Coordinates of k are in the reciprocal axes of the conventional cell.", "The remaining notes are on the crystal's structure and ground state.", "r²SCAN can make the volume of a compound of divalent Eu 5% too small.", "r²SCAN puts europium's filled 4f states too high, so the real gap may be much wider than r²SCAN's.", "r²SCAN can choose the wrong magnetic order, or give one to a crystal that really has none."], "caution": "The crystal's structure or ground state is in some doubt; see the notes after the results.", "values": {"band_gap_eV": 2.4, "gap_type": "indirect", "valence_top_at": "Γ", "conduction_bottom_at": "near k = (0.51, 0.36, −0.49)", "least_direct_gap_eV": 2.43, "least_direct_gap_at": "near k = (0.51, 0.36, −0.49)", "band_gap_with_spin_orbit_eV": null}, "structure": {"cell": {"a": 6.837, "b": 4.14, "c": 7.169, "beta": 103.56}, "sites": [["Eu", "2e", 0.201, 0.25, 0.4241], ["As", "2e", 0.1324, 0.25, 0.9159], ["O", "2e", 0.9476, 0.25, 0.0654], ["O", "2e", 0.9912, 0.25, 0.6775], ["Cl", "2e", 0.5806, 0.25, 0.3151]], "relaxed_in": "r²SCAN", "starting_structure": "a calculated one from the Open Quantum Materials Database"}, "ground_state": {"method": "r²SCAN", "program": "our DFT code", "energy_above_hull_meV_per_atom": 104, "band_gap_eV": 0.53, "magnetic_order": "ferromagnetic", "kind_of_order_is_decided_in_this_method": false}, "notes_on_the_results": {"notes": ["Both edges belong to the majority spin.", "The remaining notes are on the crystal's structure and ground state.", "The magnetic order is undecided, since the lowest states are too close to rank with confidence."]}, "run_times": {"this_property": ["Our DFT code, HSE06 single point with band energies (10 atoms, 45 k-points, bands at 9 k-points, spin-polarised): 76 s on 16 vCPUs (Intel Xeon)."]}}